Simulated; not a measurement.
{"formula": "Rb3KOs2O8", "space_group": "P-3m1", "property": "relaxed structure and formation energy", "method": {"name": "r²SCAN", "program": "dft", "known_error": "On oxides and halides in our tests, it missed measured formation enthalpies by 0.07 eV per atom and volumes by 1% on average. Its competing phases and elements may have used any of our builds. Put on one zero, their energies agreed within 0.13 meV per atom in nine of ten, but about one magnetic run in fifty ended in another state."}, "notes": ["A learned potential took the relaxation's first steps, and DFT finished it. No distortion of lower symmetry was looked for, except any that an order of spins or orbitals brings, so the crystal may be unstable against one.", "The values with spin–orbit coupling rest on a further run, with no atom moved and the spins started along c. All the others leave it out.", "The hull is built from a list of measured and predicted phases of these elements, in the same method. Most of those were relaxed by a learned potential and then loosely by DFT, which in a few left the potential's cell as it was.", "In our tests the cohesive energies of 22 transition metals missed by 0.4 eV per atom on average, and a compound carries its elements' errors in proportion.", "A label such as Rb1 counts that element's sites, in the structure's order.", "The formation energy is relative to bcc Rb, bcc K, hcp Os and O₂ molecules.", "Our list of phases has no other structure of this formula, so none was compared.", "Its gap is called direct or indirect in the zone of the magnetic cell, which is twice as large as the crystal's primitive cell and folds its bands.", "With spin–orbit coupling a gap in r²SCAN is usually too narrow, so it needn't be nearer the real one than the gap without.", "The magnetic orders were compared without spin–orbit coupling, which is strong on Os, and can change which is lowest.", "r²SCAN can choose the wrong magnetic order, or give one to a crystal that really has none."], "caution": "Some of these results are doubtful; see the notes after them.", "values": {"formation_energy_eV_per_atom": -1.506, "energy_above_hull_meV_per_atom": 60, "cohesive_energy_eV_per_atom": 4.51, "band_gap_eV": 1.3, "gap_is_direct": false, "least_direct_gap_eV": 1.35, "density_g_per_cm3": 4.83, "volume_Å3_per_atom": 19.73, "magnetic_order": "antiferromagnetic", "kind_of_order_is_decided_in_this_method": true, "net_moment_μB_per_formula_unit": 0.0, "formation_energy_with_spin_orbit_eV_per_atom": -1.506, "band_gap_with_spin_orbit_eV": 1.16, "dimensions_of_bonding": 3, "is_polar": false, "nearest_neighbours_Å": {"Os–O": 1.77, "K–O": 2.61, "Rb–O": 2.69}, "neighbours": {"Rb1": "12 O (6 at 3.07 and 6 at 3.62 Å) [distorted RbO₁₂ icosahedron]", "Rb2": "10 O (1 at 2.69, 6 at 3.18 and 3 at 3.36 Å)", "K": "6 O at 2.61 Å [KO₆ octahedron, angles 82 to 98°]", "Os": "4 O (1 at 1.77 and 3 at 1.80 Å) [OsO₄ tetrahedron, angles 104 to 114°]", "O1": "1 Os at 1.77 Å and 4 Rb (1 at 2.69 and 3 at 3.62 Å)", "O2": "1 Os at 1.80 Å, 1 K at 2.61 Å and 4 Rb (1 at 3.07, 2 at 3.18 and 1 at 3.36 Å)"}, "shortest_distances_of_other_pairs_Å": {"Rb–Os": 3.66, "Rb–K": 3.82}, "lowest_mixture_of_other_formulas": [{"formula": "Rb2OsO4", "space_group": "Cmc2_1", "share_of_atoms": 0.75, "formation_energy_eV_per_atom": -1.563, "structure_is_from": "our own calculations"}, {"formula": "K2OsO4", "space_group": "Amm2", "share_of_atoms": 0.25, "formation_energy_eV_per_atom": -1.574, "structure_is_from": "our own calculations"}], "energy_above_that_mixture_meV_per_atom": 60}, "structure": {"cell": {"a": 6.27, "c": 8.114}, "sites": [["Rb", "1a", 0, 0, 0], ["Rb", "2d", "1/3", "2/3", 0.3498], ["K", "1b", 0, 0, 0.5], ["Os", "2d", "1/3", "2/3", 0.8008], ["O", "2d", "1/3", "2/3", 0.0184], ["O", "6i", 0.1819, 0.8181, 0.7102]], "relaxed_in": "r²SCAN", "before_relaxation": {"source": "a calculated one from the Alexandria database", "space_group": "P-3m1", "cell": {"a": 6.437, "c": 8.252}, "sites": [["Rb", "1a", 0, 0, 0], ["Rb", "2d", "1/3", "2/3", 0.3417], ["K", "1b", 0, 0, 0.5], ["Os", "2d", "1/3", "2/3", 0.7958], ["O", "2d", "1/3", "2/3", 0.0124], ["O", "6i", 0.1832, 0.8168, 0.7076]]}}, "notes_on_the_results": {"notes": ["Without a U, the gap in r²SCAN of a compound with moments on an open d shell can be several times too narrow."]}, "run_times": {"relaxation_and_ground_state": ["The learned potential PET-MAD, first guess at the structure, which DFT may not use (14 atoms): 9 s on 4 vCPUs (AMD EPYC).", "r²SCAN single point, 8 runs: from 6 s (14 atoms, 36 k-points, light settings) to 12 s (14 atoms, 144 k-points, spin-polarised) on 4 vCPUs, summing to 66 s.", "r²SCAN single point, 6 runs (28 atoms, spin-polarised): from 4 s (18 k-points, light settings) to 18 s (72 k-points) on 16 vCPUs, summing to 60 s.", "r²SCAN relaxation (14 atoms, 36 k-points, spin-polarised, 6 steps): 9 s on 16 vCPUs (Intel Xeon).", "r²SCAN single point with band energies, 4 runs (28 atoms, spin-polarised): from 33 s (72 k-points, bands at 15 k-points) to 47 s (72 k-points, bands at 62 k-points) on 16 vCPUs (Intel Xeon), summing to 2.8 min.", "r²SCAN+SOC single point with band energies, 2 runs (28 atoms, 16 k-points): 17 s (bands at 11 k-points) and 61 s (with a search for the band edges over many further k-points) on 16 vCPUs.", "Together these used 88 vCPU-minutes."]}}